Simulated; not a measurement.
{"formula": "TlPt2S3", "space_group": "P-3m1", "property": "refractive index and optical absorption", "method": {"name": "r²SCAN by independent particles, moved to HSE06's gap, without excitons, local fields, phonons or spin–orbit coupling", "program": "dft", "known_error": "In our tests on 54 crystals with direct gaps over 1.2 eV, it missed the refractive index measured below the gap by 3% on average, while Abbe numbers were about a quarter too high, and absorption near the edge was often only half the measured."}, "notes": ["If p, d or f levels of Tl and Pt form a band edge, spin–orbit coupling mixes them, which can shrink the spread between polarisations.", "The onsets share the error of HSE06's gap. In our tests on nine compounds of Pd, Pt or Ir without moments, none an oxide, fluoride or chloride, HSE06 missed the measured gap by 0.3 eV on average, either way.", "Coordinates of k are in the reciprocal axes of the conventional cell."], "caution": "Some of these results are doubtful; see the notes after them.", "structure": {"cell": {"a": 7.136, "c": 6.079}, "sites": [["Tl", "2d", "1/3", "2/3", 0.3736], ["Pt", "1a", 0, 0, 0], ["Pt", "3e", 0.5, 0, 0], ["S", "6i", 0.1698, 0.8302, 0.8075]], "relaxed_in": "r²SCAN", "starting_structure": "a calculated one from the Materials Project"}, "values": {"refractive_index_at_long_wavelengths": 3.42, "electronic_permittivity": 11.7, "refractive_index_at_589_nm": 4.25, "refractive_index_at_589_nm_by_polarisation": {"across c": 4.75, "along c": 3.16}, "birefringence_at_long_wavelengths": 0.182, "birefringence_at_589_nm": 1.594, "abbe_number": null, "onset_of_direct_absorption_at_1_per_μm_eV": 1.59, "onset_above_band_gap_eV": 0.01, "onset_of_direct_absorption_at_10_per_μm_eV": 1.79, "direct_absorption_at_589_nm_per_μm": 23, "efficiency_of_an_ideal_solar_cell_0.5_μm_thick_by_direct_absorption_percent": 30.1}, "ground_state": {"method": "r²SCAN", "program": "dft", "energy_above_hull_meV_per_atom": 0, "magnetic_order": "none"}, "notes_on_the_results": {"notes": ["Every transition is moved up by 0.44 eV, which makes the least direct gap 1.59 eV, as in HSE06. That is also its band gap, to within 0.02 eV.", "The transition across r²SCAN's least direct gap, at a point near k = (0, 0.44, 0.06), is allowed: its Kane energy 2|p|²/m is 1.06 eV, as a mean over polarisations (0.25 across c and 2.7 along c).", "Some polarisation reaches 1 per μm at 1.59 eV, and at 1.78 eV all of them do, a spread of 0.19 eV. By axis, it is first reached at 1.78 eV across c and 1.59 eV along c.", "Up to 9 eV, the mean ε₂, smoothed, has peaks of 13 at 2.6 eV and 14 at 3.2 eV.", "Light of 589 nm lies above the direct gap, so the index there is the real part of a complex one, which we haven't tested and which can change fast with the wavelength. The mean index doesn't rise from 656 nm to 486, where it is 4.29 and 3.99, so it has no Abbe number.", "Sunlight (AM1.5G) offers 26.3 mA/cm² above the band gap of 1.58 eV, of which a film 500 nm thick on a mirror, with no reflection at its front, absorbs 25.6. With only the radiative loss of a perfect absorber with that gap, a film's efficiency would be 30.1%.", "Spin–orbit coupling, which is left out, narrows the least direct gap by 0.07 eV, and may move the onsets by as much.", "The remaining notes are on the crystal's structure and ground state.", "Without spin–orbit coupling, a narrow gap in r²SCAN of a compound of Sb, Te, Hg or Tl can be too wide as well as too narrow."]}, "run_times": {"this_property": ["HSE06 single point with band energies (12 atoms, 80 k-points, bands at 9 k-points): 46 s on 16 vCPUs (AMD EPYC).", "r²SCAN single point with independent-particle optics, 2 runs (12 atoms, 80 k-points): 15 s (1 k-point for the optics, 38 empty bands) and 9.7 min (71 empty bands) on 4 vCPUs (AMD EPYC).", "Together these used 52 vCPU-minutes."]}}